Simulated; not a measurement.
{"formula": "Hf3Ru2Au", "space_group": "P4/mmm", "property": "plasma frequency and Fermi velocity", "method": {"name": "r²SCAN", "program": "The DFT code and BoltzTraP2 26.3.1", "known_error": "In our tests on 28 metals, its plasma frequencies missed the measured ones by 13% in the median and were mostly too high, most of all in the magnets Fe and FeSn, at 1.7 and 2.6 times the measured."}, "notes": ["BoltzTraP2 interpolated the bands from 462 irreducible k-points. The sums over the Fermi surface are at 300 K, without spin–orbit coupling. The plasma frequency is Drude's, unscreened. All electrons are taken to have one mean free path λ, which isn't calculated. Correlations that make electrons heavier are left out."], "values": {"plasma_frequency_eV": 4.18, "rms_fermi_velocity_1e5_m_per_s": 5.36, "resistivity_times_mean_free_path_1e-16_ohm_m2": 15.9, "lowest_plasma_frequency_eV": 3.39, "highest_plasma_frequency_eV": 4.53, "resistivity_times_mean_free_path_along_best_axis_1e-16_ohm_m2": 14.1, "resistivity_times_mean_free_path_along_worst_axis_1e-16_ohm_m2": 21.5}, "structure": {"cell": {"a": 3.213, "c": 10.317}, "sites": [["Hf", "1a", 0, 0, 0], ["Hf", "2g", 0, 0, 0.3164], ["Ru", "2h", 0.5, 0.5, 0.1595], ["Au", "1d", 0.5, 0.5, 0.5]], "relaxed_in": "r²SCAN", "starting_structure": "a calculated one from the Alexandria database"}, "ground_state": {"method": "r²SCAN", "program": "dft", "energy_above_hull_meV_per_atom": 65, "magnetic_order": "none"}, "notes_on_the_results": {"notes": ["The plasma frequency is 4.53 eV in the ab plane and 3.39 along c, with a root mean square of 4.18. On their own k-mesh, these sums have 0.41 states per eV and atom at the Fermi level.", "The resistivity times λ is 14.1 × 10⁻¹⁶ Ω m² in the ab plane and 21.5 along c, with a harmonic mean of 15.9."]}, "run_times": {"this_property": ["r²SCAN single point with band energies, 4 runs (6 atoms, 432 k-points): from 9 s (bands at 84 k-points) to 37 s (bands at 320 k-points) on 4 vCPUs (AMD EPYC), summing to 99 s.", "r²SCAN single point with band energies (6 atoms, 432 k-points, bands at 462 k-points): 15 s on 16 vCPUs (AMD EPYC).", "BoltzTraP2, band interpolation and Boltzmann transport, 3 runs (6 atoms, 7 bands): from 9 s (198 irreducible k-points) to 11 s (462 irreducible k-points) on 4 vCPUs (AMD EPYC), summing to 30 s.", "Together these used 13 vCPU-minutes."]}}